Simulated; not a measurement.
{"formula": "WCoB", "space_group": "P2_1/m", "property": "relaxed structure and formation energy", "method": {"name": "r²SCAN", "program": "our DFT code", "known_error": "On alloys and other crystals with few anions or none in our tests, it missed measured formation enthalpies by 0.05 eV per atom and volumes by 1.5% on average. Its competing phases and elements may have used any of our builds. Put on one zero, their energies agreed within 0.13 meV per atom in nine of ten, but about one magnetic run in fifty ended in another state."}, "notes": ["A learned potential took the relaxation's first steps, and DFT finished it. No distortion of lower symmetry was looked for, except any that an order of spins or orbitals brings, so the crystal may be unstable against one.", "The values with spin–orbit coupling rest on a further run, with no atom moved. All the others leave it out. In our tests on six compounds, our DFT code and VASP differed by 0.01 eV per atom on average in the coupling's effect on the formation energy.", "The hull is built from a list of measured and predicted phases of these elements, in the same method. Most of those were relaxed by a learned potential and then loosely by DFT, which in a few left the potential's cell as it was.", "In our tests the cohesive energies of 22 transition metals missed by 0.4 eV per atom on average, and a compound carries its elements' errors in proportion.", "The states at the Fermi level are averaged over about 0.1 eV.", "A label such as W1 counts that element's sites, in the structure's order.", "The formation energy is relative to bcc W, ferromagnetic fcc Co (lower in r²SCAN than its usual form) and α-rhombohedral B.", "r²SCAN puts the magnetic metals Cr, Fe and Co too low in energy beside many of their compounds, so one that has been made can seem unstable, most of all where that element is among its competing phases. In our tests, the formation energies of CoSb, Co₂P, Zr₂Co, HfCo₂, FeGe, FeSi and Cr₃Si lay about 0.1 to 0.2 eV per atom above measured ones, but those of Pt's alloys with Cr or Fe (CrPt₃, FePt, FePt₃ and Fe₃Pt) lay about as far below."], "structure": {"cell": {"a": 5.723, "b": 3.238, "c": 9.828, "beta": 90.48}, "sites": [["W", "2e", 0.0273, 0.25, 0.2117], ["W", "2e", 0.5313, 0.25, 0.1179], ["W", "2e", 0.6508, 0.25, 0.4216], ["Co", "2e", 0.0059, 0.25, 0.5901], ["Co", "2e", 0.1448, 0.25, 0.9622], ["Co", "2e", 0.6367, 0.25, 0.7039], ["B", "2e", 0.233, 0.25, 0.4196], ["B", "2e", 0.2683, 0.25, 0.7504], ["B", "2e", 0.7666, 0.25, 0.9162]], "relaxed_in": "r²SCAN", "before_relaxation": {"source": "a calculated one from the Alexandria database", "space_group": "P2_1/m", "cell": {"a": 5.77, "b": 3.26, "c": 9.903, "beta": 90.47}, "sites": [["W", "2e", 0.0277, 0.25, 0.2119], ["W", "2e", 0.5319, 0.25, 0.118], ["W", "2e", 0.6513, 0.25, 0.4214], ["Co", "2e", 0.0058, 0.25, 0.5899], ["Co", "2e", 0.1457, 0.25, 0.9629], ["Co", "2e", 0.6363, 0.25, 0.7034], ["B", "2e", 0.2346, 0.25, 0.4193], ["B", "2e", 0.268, 0.25, 0.7505], ["B", "2e", 0.7657, 0.25, 0.9157]]}}, "values": {"formation_energy_eV_per_atom": -0.326, "energy_above_hull_meV_per_atom": 44, "cohesive_energy_eV_per_atom": 6.62, "band_gap_eV": 0.0, "states_at_fermi_level_per_eV_per_atom": 0.46, "unenhanced_sommerfeld_coefficient_mJ_per_K2_per_mol_of_atoms": 1.07, "density_g_per_cm3": 13.87, "volume_Å3_per_atom": 10.12, "magnetic_order": "none", "formation_energy_with_spin_orbit_eV_per_atom": -0.314, "band_gap_with_spin_orbit_eV": 0.0, "states_at_fermi_level_with_spin_orbit_per_eV_per_atom": 0.45, "dimensions_of_bonding": 3, "is_polar": false, "nearest_neighbours_Å": {"Co–B": 2.07, "W–B": 2.34}, "neighbours": {"W1": "5 B (1 at 2.35 and 4 at 2.37 Å), 7 Co (2 at 2.54, 3 at 2.55 and 2 at 2.64 Å) and 3 W (1 at 2.98, 1 at 3.00 and 1 at 3.03 Å)", "W2": "5 B (2 at 2.36, 2 at 2.37 and 1 at 2.41 Å), 5 Co (2 at 2.58, 2 at 2.59 and 1 at 2.68 Å) and 5 W at 2.85 to 3.06 Å", "W3": "5 B (2 at 2.34 and 3 at 2.39 Å), 6 Co (2 at 2.55, 3 at 2.61 and 1 at 2.78 Å) and 4 W (2 at 2.83, 1 at 3.00 and 1 at 3.06 Å)", "Co1": "4 B (2 at 2.12, 1 at 2.13 and 1 at 2.17 Å), 3 Co at 2.40 Å and 5 W (2 at 2.54, 2 at 2.55 and 1 at 2.61 Å) [CoB₄ tetrahedron, angles 99 to 118°]", "Co2": "4 B (2 at 2.07, 1 at 2.20 and 1 at 2.21 Å), 2 Co at 2.44 Å and 6 W (3 at 2.55, 2 at 2.59 and 1 at 2.68 Å) [CoB₄ tetrahedron, angles 97 to 118°]", "Co3": "4 B (3 at 2.16 and 1 at 2.21 Å), 1 Co at 2.40 Å and 7 W at 2.58 to 2.78 Å [CoB₄ tetrahedron, angles 97 to 117°]", "B1": "5 Co (2 at 2.12, 1 at 2.13 and 2 at 2.16 Å) and 4 W (2 at 2.34, 1 at 2.35 and 1 at 2.39 Å)", "B2": "3 Co (1 at 2.16, 1 at 2.17 and 1 at 2.20 Å) and 6 W (2 at 2.36, 2 at 2.37 and 2 at 2.39 Å)", "B3": "4 Co (2 at 2.07 and 2 at 2.21 Å) and 5 W (4 at 2.37 and 1 at 2.41 Å)"}, "lowest_mixture_of_other_formulas": [{"formula": "W2CoB2", "space_group": "Immm", "share_of_atoms": 0.833, "formation_energy_eV_per_atom": -0.425, "structure_is_from": "the Materials Project"}, {"formula": "Co", "share_of_atoms": 0.167}], "energy_above_that_mixture_meV_per_atom": 28}, "measured": ["Measured on WCoB (Pnma): density 13.69 g/cm³.", "Measured on CoBW (Pnma): volume 10.20 Å³/atom (diffraction)."], "notes_on_the_results": {"notes": ["The crystal lies 44 meV per atom above another structure of this formula, a measured one (COD 1511056) in space group Pnma. That structure has a formation energy of −0.370 eV per atom and 10.1 Å³ per atom, and is listed with 12 atoms in its primitive cell. On its own mesh of k-points, that structure's gap is zero in r²SCAN.", "No lower state came from starting with parallel or opposed spins."]}, "run_times": {"relaxation_and_ground_state": ["The learned potential PET-OMat, first guess at the structure, which DFT may not use (18 atoms): 14 s on 4 vCPUs (AMD EPYC).", "Our DFT code, r²SCAN single point (18 atoms, 60 k-points, spin-polarised): 40 s on 4 vCPUs (Intel Xeon).", "Our DFT code, r²SCAN single point, 18 runs: from 9 s (18 atoms, 192 k-points, light settings) to 66 s (36 atoms, 96 k-points, spin-polarised, light settings) on 16 vCPUs (Intel Xeon), summing to 8.1 min.", "Our DFT code, r²SCAN relaxation (18 atoms, 210 k-points, 5 steps): 28 s on 16 vCPUs (Intel Xeon).", "Our DFT code, r²SCAN single point with band energies (18 atoms, 240 k-points, bands at 332 k-points): 47 s on 16 vCPUs (Intel Xeon).", "Our DFT code, r²SCAN single point with density of states (18 atoms, 135 k-points, 1,080-point k-mesh for the density of states): 22 s on 16 vCPUs (Intel Xeon).", "Our DFT code, r²SCAN+SOC single point with density of states (18 atoms, 135 k-points, 1,080-point k-mesh for the density of states): 2.4 min on 16 vCPUs (Intel Xeon).", "Together these used 3.3 vCPU-hours."]}}